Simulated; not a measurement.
{"film": "Mo", "face": "Mo(111)", "precursor": "MoCl5", "co_reactants": ["H2O"], "about": "A calculated cycle of thermal atomic layer deposition (ALD), in growth on one face of the film itself, so it says nothing of nucleation on another material. Its values are calculated, and use a measurement only where they say so. The precursor and the process may never have been tried, and volatility wasn't calculated. * marks an adsorbed species, (g) a gas and (s) a solid. Formulas show which atoms are joined, and no multiple bonds.", "caveat": "In rev-vdW-DF2's tests of this slab with Cl, CO and an adatom, a finer k-mesh than the energies' moved an energy of adsorption by up to 0.03 eV (1.5%), a wider cell (where the site was the same) by 0.010 eV (0.6%), and more held layers by 0.06 eV (3.7%), where the percentages are of those energies' mean size.", "series": ["Thermal ALD on Mo(111) with H2O, in which the metal's precursor changes", "Thermal ALD on Mo(111) from MoCl5, in which the co-reactant changes", "Thermal ALD from MoCl5 and H2O, in which the film or its face changes"], "conditions": "MoCl5 at 10 Pa for 2 s, then H2O at 100 Pa for 10 s, each followed by 5 s in vacuum.", "method": {"slab": "The slab was cut from the crystal at rev-vdW-DF2's lattice (a = 3.149 Å), and is 9.7 Å thick, with its lowest 50% of atoms held. In rev-vdW-DF2 its surface energy is 8% above that of the lowest face that was tried, (110).", "dft": "Plane-wave PAW DFT in our DFT code. Each adsorbed fragment and each step was calculated alone on a slab about 11 to 14 Å wide. Learned potentials proposed poses and paths, and rev-vdW-DF2 gave the structures and the adsorbates' harmonic vibrations. r²SCAN+rVV10, optB88-vdW and RPBE are single points on those. optB88-vdW is close kin to rev-vdW-DF2, so their agreement shows little. RPBE has no dispersion, and can leave a molecule unbound on those structures, which acts as a false barrier to its landing, so its kinetics means little for bulky precursors.", "network": "The steps were listed by rule: the loss of each ligand, the scissions of small fragments, chosen transfers of H and of ligands, and the ways to volatile products. A step outside that list may be faster. A metal complex or silane that any of our cycles doses is taken only in the pose in which it lands, even where a step makes it on the face. Some have a form that is lower by 0.2 to about 2 eV, so such a step can be far too slow.", "rates": "Harmonic transition-state theory, on the adsorbates' own modes less a saddle's lowest, with those under 50 cm⁻¹ raised to that, and ideal gases with their full entropy. There's no tunnelling, and equivalent paths count once. Diffusion and a molecule's landing in its adsorbed state are assumed to have no barrier. An atom joins or leaves a solid, with no barrier, as a bare adatom. On a flat face a lone one usually lies well above the solid, so the last ligand may leave more easily at a real step or island. A metal atom can also do so with one of the face's O, as at a kink, and in a further run with one halogen. Either can give etching, which may or may not be real. Where DFT's layers of a compound film's own elements, or of Al or Zn, gather into islands, atoms also pass straight between those and the solids, which can speed etching as well as growth, though a step's values are a lone adatom's. Other atoms first have to leave theirs.", "simulation": "Our own mean-field rate equations, with 15 sites a nm² and nothing fitted to measurements, ran from the clean face for up to 100 cycles. Residues can go on building up for thousands, so even a growth that isn't marked as still changing may later fall, or stop. By-products never return, one with a metal, Si or B but no C or H leaves no faster than its vapour pressure in that functional allows (where it isn't also a reactant, and the calculated solids and 100 Pa of O2 can make it up; RPBE's is often many powers of ten above the others', and can give false etching), and the face keeps its structure. In a cycle, residues stay on top and block the face, and a solid that their chemical potentials favour is only noted. The precursor was also run by itself, on the steps that all its cycles on this face share, and once more with its metal's carbides, nitrides, oxides and phosphides free to grow and one atomic layer of the film within reach. Any carbon of its own can also become graphite, with no barrier, in a third such run, and in no other. In those three its own O, and its N except on a nitride, are crowded as its other fragments are. No other solid has a surface of its own, so the model can miss the growth of an oxide that ends a real window. The cycles ended sooner only where they repeated exactly, or were very slow to integrate. Any others are marked as still changing if their deposit varied by over 5% plus 0.005 atoms a nm² in the last 30, unless they swing. A swing's mean can depend on the time steps. Bare foreign adatoms that are under 1e-20 a site name no solid, unless the face also holds islands of them, or bare carbon chains.", "crowding": "A fragment's binding weakens as in DFT's layers of it, or of one with the same two or more atoms other than H, and steeply beyond the densest, which a small cell can make too sharp for a large ligand. Any other, and NH3, is raised by the layer's spreading pressure times its van der Waals footprint, and if it's volatile by at most its binding. Any attraction in DFT's layers is left out, unless single atoms gather into islands. A gas with a calculated vapour pressure counts as volatile above 1e-4 Pa, a sharp switch that can itself start or stop the growth. Only this cycle's own layers lend their curves, so another cycle on this face may crowd the same fragment differently. A molecule that may lie on top of the layer takes almost no room, so one that evaporates slowly can pile up past a layer. A metal complex's saddle is raised as its reactants are, and any other by the mean of its two sides. There are no hydrogen bonds between unlike species, so NH3 and H2O are hindered too much. In 5678 of our rev-vdW-DF2 calculations of a fragment or a saddle in a layer of another, made after this rule was chosen, the mean rise was 0.52 eV, and 0.80 eV by this rule, whose mean error was 0.50 eV (77% of the rises' mean size). 40% of those layers were of O, CO, Cl or F, and 75% on pure metals. A full layer can jam, since a step's products need their whole size in it, which can give a false lack of growth. Growth can be very sensitive to those sizes: making one residue 7% smaller cut one cycle's a hundredfold, and giving fragments that differ only in H their own sizes, in place of one, moved some onsets by over 200 K, in several functionals alike. The model also assumes that H crowds only H, that bare metal atoms crowd only each other, that a co-reactant's own O, N, halogen, Si, B, Al or Zn species crowd only each other (but for O beside a halide or oxide precursor), and that all the rest crowd each other. In DFT's layers those groups do crowd each other. The assumption stands in for a real layer's defects and for reactions on top of it, so the groups' amounts can add up to more than a real face holds. One further run has a single group."}, "checks_against_measurements": ["This model missed our pass mark against published processes (70% of each outcome right, and temperatures within 50 K, better than guessing their median and 75% in order). So did an earlier version, whose cases guided its changes. It ran at its own doses, on flat faces, and is fitted to no case, but wasn't built blind to any. Growth counted, self-limited or not, at any temperature that the paper tried, unless one foreign solid stayed favoured. The figures are rev-vdW-DF2's. Its new cases are too few for a pass. Of 6 processes that grew the metal, it grew it in 3, but all of those are just old cases with one more dose. In 6 that grew an oxide or a nitride, it grew no metal, but nothing else either. For 7 precursors, its temperatures of decomposition were a mean 219 K from the published ones (42% of the absolute temperature; +162 K with its sign), or 120 K (23%; +40 K) if their carbon can become graphite, against 85 K for guessing their median. Many of the published ones are only upper bounds, and one is disputed. On the old cases, which are no test of the changes, it grew the metal in 19 of the 24 that did (RPBE in 4, and rev-vdW-DF2 in 2 if every adsorbate crowds every other), and wrongly in 3 of the 11 that didn't. It was off by 78 K (16%; +58 K) in 18 lowest reported temperatures of growth, against 47 K for guessing, and by 267 K (50%; +255 K) in 8 of decomposition, or 126 K (24%; +37 K) with graphite, against 86 K. Temperatures outside 50 to 650 °C count as those ends, and without graphite 9 of the 15 precursors didn't decompose below 650 °C. Most of the processes that grew the metal burn the ligands of Ru, Rh or Ir, and none confirms the model's growth from a chloride, or of a silicide or an aluminide.", "The model also missed our pass mark on published processes for Co, Cu, Ni, Pt, W and four nitrides, with no silicide or aluminide among them. They were listed beforehand, but the model was then changed after runs on closely related cycles, and a few weren't calculated. In rev-vdW-DF2 it grew the metal in 13 of 15 that did (7 if every adsorbate crowds every other, and 4 in RPBE), though two of those were only a Cu precursor's own decomposition. The count stayed at 13 until more of nitrogen's steps were added, which made it 14, but that came after these results had been seen, so the gain is no test. It grew the metal in just 2 of 12 more that had been set aside as poorer tests. It grew a conducting nitride in 2 of 10 that did, and only from 450 °C. Of 28 that gave an oxide, another nitride or nothing, it wrongly grew the conductor in 11 (4 with that crowding), and nothing in 14. With O₂ or O₃ as the only co-reactant, all 12 processes of Co, Cu, Ni and W really gave oxides, but it gave the metal in 7. It was off by a mean 122 K (23% of the absolute temperature; +89 K with its sign) in 11 lowest reported temperatures of growth, most of all on the nitrides, against 79 K for guessing their median. In 11 temperatures of decomposition, many only bounds and none on Cu or Ni, it was off by 264 K (51%; +264 K), or 135 K (26%; +84 K) with graphite, against 66 K. Those figures count as 650 °C the 2 that didn't grow below that, and the 7 that didn't decompose (1 with graphite).", "Against the tabulated enthalpies of 26 whole reactions of 12 precursors (halides, carbonyls and RuO₄), for each molecule of precursor, the mean absolute error was 1.57 eV (47% of the mean size) in rev-vdW-DF2, 1.59 (47%) in r²SCAN+rVV10, 1.94 (57%) in optB88-vdW and 1.76 (52%) in RPBE. Every one was too far uphill in every method, so the methods' spread doesn't show this error. VASP repeated three of them in all but RPBE, and was a further 0.05 to 0.36 eV uphill (2% to 13% of the error). In rev-vdW-DF2, 93 differences between them of over 0.3 eV (5.1 on average) were 15% off, and 95% had the right sign. So rev-vdW-DF2 missed our pass mark (0.5 eV and 15%). For 3 that burn two precursors' ligands, the mean absolute error was 5.53 eV (8.9% of the mean size) in rev-vdW-DF2, 4.46 (7.1%) in r²SCAN+rVV10, 5.67 (9.1%) in optB88-vdW and 4.88 (7.8%) in RPBE. So rev-vdW-DF2 missed our pass mark (the same).", "Against 15 barriers of small molecules on Ru, Rh, Ir and NiAl, derived from measurements (three are those of functionals that match molecular beams, one of them RPBE), the mean absolute error was 0.41 eV (46% of the mean size) in rev-vdW-DF2, 0.50 (55%) in r²SCAN+rVV10, 0.35 (39%) in optB88-vdW and 0.16 (18%) in RPBE. On average rev-vdW-DF2 put the 7 from the gas 0.56 eV (77%) too low, the 5 splittings on the surface 0.29 eV (31%) too low and the 3 recombinations 0.28 eV (22%) too high. In rev-vdW-DF2, 29 differences between them of over 0.2 eV (0.87 on average) were 58% off, and 86% had the right sign. So rev-vdW-DF2 missed our pass mark (0.2 eV and 25%, with differences under 50% off and 85% right in sign). RPBE met it. Trends between faces are barely tested. No measured case had a halogen, a precursor or a large ligand, or was on Mo or a silicide.", "Against 9 binding energies of H, O and small molecules on Ru, Rh and Ir, derived from measurements, the mean absolute error was 0.33 eV (29% of the mean size) in rev-vdW-DF2, 0.49 (43%) in r²SCAN+rVV10, 0.33 (29%) in optB88-vdW and 0.29 (25%) in RPBE. In rev-vdW-DF2, all of them were too strong. RPBE's error is mostly that of NH₃ and two alkanes, which it binds too weakly or not at all. In rev-vdW-DF2, 7 differences between them of over 0.2 eV (0.61 on average) were 25% off, and 100% had the right sign. So rev-vdW-DF2 missed our pass mark (0.2 eV and 25%, with differences under 50% off and 85% right in sign). Trends between faces are barely tested. No measured case had a halogen, a precursor or a large ligand, or was on Mo or a compound."], "this_network": {"fragments": 23, "steps": {"with a saddle": 19, "with no saddle on their lowest proposed path": 3, "with an estimated top": 3, "dropped, since a fragment of theirs falls apart by itself": 6}, "layers": 4}, "how_steps_are_given": "Each functional's list is the reaction energy and the barrier (electronic, in eV), and log10 of the rate constant per second at 200, 300 and 400 °C. All are for the bare face, and count from reactants that lie apart, so crowding changes them. A rate is the constant times each reactant's coverage, and a landing's is for one site at its dose's pressure. The bonds and the prefactor are rev-vdW-DF2's, and the prefactor goes with the electronic barrier at 300 °C. The lists of fastest steps rank only scissions, chosen transfers and desorption, and not additions or most other reverse steps, which may be faster.", "cycle": {"simulation": "rev-vdW-DF2's at 400 °C", "outcome": "no growth of Mo, with solid MoO2 favoured", "route": "A closed route for one unit of film, which doesn't run at any useful rate. It's pieced together from the commonest steps in any of that simulation's cycles, with a preference for taking up a co-reactant and for ordinary by-products.", "net": {"reaction": "MoCl5(g) + 5/2 H2O(g) → Mo(s) + 5/4 O2(g) + 5 HCl(g)", "electronic energy, and free energy at 200, 300 and 400 °C with each gas at 1 bar, in eV": {"rev-vdW-DF2": [6.73, 4.63, 4.29, 3.95], "r²SCAN+rVV10": [6.98, 4.89, 4.55, 4.2], "optB88-vdW": [6.99, 4.89, 4.55, 4.21], "RPBE": [6.39, 4.29, 3.95, 3.61]}, "agreement": "The functionals agree on the sign at 300 °C, where they differ by up to 0.60 eV, or 14% of its mean size.", "by_other_methods": {"about": "Enthalpy at 298 K, partly from measurement. The gases and the solid's free atoms are in each method, in Gaussians, with rev-vdW-DF2's vibrations. The atoms condense by their elements' measured enthalpies of sublimation (CRC Handbook, 2000), and a compound forms from its elements in rev-vdW-DF2. It has no spin–orbit coupling, whose lowering of a heavy atom would put deposition further downhill. No rate or simulation uses it. Against the tabulated enthalpies of 12 reductions of gaseous halides and oxides by H₂, the mean absolute error was 0.46 eV (20% of the mean size) in ωB97M-V, 0.55 (23%) in ωB97M(2) and 0.35 (15%) in CCSD(T). So ωB97M-V missed our pass mark (0.5 eV and 15%). On the 26 reactions by which the slabs' methods were checked, the mean absolute error was 0.72 eV (21% of the mean size) in ωB97M-V, 0.85 (25%) in ωB97M(2) and 0.32 (9.4%) in CCSD(T). On the 3 that burn ligands, the mean absolute error was 1.68 eV (2.7% of the mean size) in ωB97M-V, 1.68 (2.7%) in ωB97M(2) and 0.32 (2.1%) in CCSD(T) (on the 1 that gave a value). No scored case had Rh or Ir.", "enthalpy_at_25_°C_eV": {"CCSD(T)": 5.29, "ωB97M-V": 5.07, "ωB97M(2)": 5.49}}}, "doses": [{"dose": "MoCl5", "sum": "2/3 Mo(s) + MoCl5(g) → 5/3 MoCl3*", "steps": [{"step": "MoCl5(g) → MoCl5*", "rev-vdW-DF2": [-6.95, 0.0, 3.7, 3.6, 3.6], "r²SCAN+rVV10": [-7.53, 0.0, 3.7, 3.6, 3.6], "optB88-vdW": [-6.86, 0.0, 3.7, 3.6, 3.6], "RPBE": [-4.98, 0.0, 3.7, 3.6, 3.6]}, {"step": "MoCl5* → MoCl2* + 3 Cl*, with no saddle by assumption", "note": "Many starts of MoCl5* fell apart as they relaxed on the learned potential PET-MAD, so the simulation lets it split and rejoin with no saddle, beside any path that has one. DFT didn't test that.", "reaction_energy_eV": {"rev-vdW-DF2": -2.93, "r²SCAN+rVV10": -3.2, "optB88-vdW": -2.94, "RPBE": -3.15}}, {"step": "MoCl2* + Cl* → MoCl3*", "times": "5/3", "rev-vdW-DF2": [0.18, 0.43, 7.7, 8.5, 9.1], "r²SCAN+rVV10": [0.24, 0.51, 6.8, 7.8, 8.4], "optB88-vdW": [0.18, 0.4, 8.1, 8.8, 9.3], "RPBE": [0.14, 0.32, 8.9, 9.5, 9.9], "bonds_at_the_saddle": "Mo–Cl 3.53 Å", "log10_prefactor": 12.3}, {"step": "Mo(s) → Mo*", "times": "2/3", "reaction_energy_eV": {"rev-vdW-DF2": 0.21, "r²SCAN+rVV10": 0.24, "optB88-vdW": 0.19, "RPBE": 0.17}}, {"step": "Mo* + Cl* → MoCl*", "times": "2/3", "rev-vdW-DF2": [-0.15, 0.24, 9.7, 10.1, 10.4], "r²SCAN+rVV10": [-0.15, 0.26, 9.4, 9.9, 10.3], "optB88-vdW": [-0.14, 0.25, 9.5, 10.0, 10.3], "RPBE": [-0.24, 0.27, 9.3, 9.8, 10.2], "bonds_at_the_saddle": "Mo–Cl 3.20 Å", "log10_prefactor": 12.2}, {"step": "MoCl* + Cl* → MoCl2*", "times": "2/3", "rev-vdW-DF2": [0.03, 0.26, 9.4, 9.9, 10.3], "r²SCAN+rVV10": [0.07, 0.3, 9.0, 9.5, 9.9], "optB88-vdW": [0.03, 0.27, 9.3, 9.8, 10.2], "RPBE": [-0.03, 0.3, 9.0, 9.5, 9.9], "bonds_at_the_saddle": "Mo–Cl 3.09 Å", "log10_prefactor": 12.2}]}, {"dose": "H2O", "sum": "5/3 MoCl3* + 5/2 H2O(g) → 5/3 Mo(s) + 5/4 O2(g) + 5 HCl(g)", "steps": [{"step": "MoCl3* → MoCl2* + Cl*", "times": "5/3", "rev-vdW-DF2": [-0.18, 0.25, 10.2, 10.7, 11.0], "r²SCAN+rVV10": [-0.24, 0.28, 9.9, 10.4, 10.7], "optB88-vdW": [-0.18, 0.21, 10.5, 10.9, 11.2], "RPBE": [-0.14, 0.18, 10.9, 11.3, 11.5], "bonds_at_the_saddle": "Mo–Cl 3.53 Å", "log10_prefactor": 12.8}, {"step": "MoCl2* → MoCl* + Cl*", "times": "5/3", "rev-vdW-DF2": [-0.03, 0.23, 10.2, 10.7, 11.0], "r²SCAN+rVV10": [-0.07, 0.24, 10.1, 10.6, 10.9], "optB88-vdW": [-0.03, 0.24, 10.2, 10.6, 10.9], "RPBE": [0.03, 0.34, 9.1, 9.7, 10.2], "bonds_at_the_saddle": "Mo–Cl 3.09 Å", "log10_prefactor": 12.7}, {"step": "H2O(g) → H2O*", "times": "5/2", "rev-vdW-DF2": [-0.77, 0.0, 5.3, 5.2, 5.2], "r²SCAN+rVV10": [-0.89, 0.0, 5.3, 5.2, 5.2], "optB88-vdW": [-0.77, 0.0, 5.3, 5.2, 5.2], "RPBE": [-0.41, 0.0, 5.3, 5.2, 5.2]}, {"step": "MoCl* → Mo* + Cl*", "times": "5/3", "rev-vdW-DF2": [0.15, 0.39, 8.5, 9.2, 9.7], "r²SCAN+rVV10": [0.15, 0.41, 8.2, 9.0, 9.5], "optB88-vdW": [0.14, 0.39, 8.5, 9.2, 9.7], "RPBE": [0.24, 0.52, 7.1, 8.1, 8.7], "bonds_at_the_saddle": "Mo–Cl 3.20 Å", "log10_prefactor": 12.6}, {"step": "Mo* → Mo(s)", "times": "5/3", "reaction_energy_eV": {"rev-vdW-DF2": -0.21, "r²SCAN+rVV10": -0.24, "optB88-vdW": -0.19, "RPBE": -0.17}}, {"step": "H2O* + O* → 2 OH*", "times": "5/2", "rev-vdW-DF2": [-0.44, 0.0, 13.0, 13.1, 13.1], "r²SCAN+rVV10": [-0.56, 0.0, 13.0, 13.1, 13.1], "optB88-vdW": [-0.51, 0.0, 13.0, 13.1, 13.1], "RPBE": [-0.54, 0.0, 13.0, 13.1, 13.1], "bonds_at_the_saddle": "O–H 1.13 Å, H–O 1.32 Å", "log10_prefactor": 13.1}, {"step": "OH* → H* + O*", "times": "5", "rev-vdW-DF2": [-0.62, 0.87, 5.6, 7.0, 7.9], "r²SCAN+rVV10": [-0.64, 0.98, 4.5, 6.0, 7.1], "optB88-vdW": [-0.6, 0.94, 4.9, 6.4, 7.4], "RPBE": [-0.4, 1.01, 4.2, 5.7, 6.9], "bonds_at_the_saddle": "O–H 1.35 Å", "log10_prefactor": 14.6}, {"step": "Cl* + H* → HCl(g)", "times": "5", "note": "No minimum was found for HCl*, whose pieces stand for it.", "rev-vdW-DF2": [2.69, 2.69, -13.6, -8.6, -5.2], "r²SCAN+rVV10": [3.01, 3.01, -17.0, -11.4, -7.6], "optB88-vdW": [2.73, 2.73, -14.0, -9.0, -5.5], "RPBE": [2.17, 2.17, -8.0, -4.0, -1.3], "log10_prefactor": 15.0}, {"step": "2 O* → O2(g)", "times": "5/4", "note": "No minimum was found for O2*, whose pieces stand for it.", "rev-vdW-DF2": [7.51, 7.51, -62.7, -48.8, -39.1], "r²SCAN+rVV10": [7.72, 7.72, -64.9, -50.7, -40.7], "optB88-vdW": [7.55, 7.55, -63.1, -49.2, -39.4], "RPBE": [6.36, 6.36, -50.4, -38.7, -30.5], "log10_prefactor": 17.2}]}]}, "competing_reactions": {"fastest_steps_of_each_reactant_and_ligand": {"MoCl5*": [{"step": "MoCl5* → MoCl4* + Cl*", "note": "Its lowest proposed path had no saddle. Any further barrier is the height of a pose on that path over the lowest one. In DFT further bonds parted beyond its top.", "rev-vdW-DF2": [-0.64, 0.0, 13.0, 13.1, 13.0], "r²SCAN+rVV10": [-0.69, 0.0, 13.0, 13.1, 13.1], "optB88-vdW": [-0.76, 0.0, 13.0, 13.0, 12.9], "RPBE": [-0.72, 0.0, 12.7, 12.6, 12.5], "log10_prefactor": 13.1}, {"step": "MoCl5* → MoCl2* + 3 Cl*, with no saddle by assumption", "values": "as above"}, {"step": "MoCl5* → MoCl5(g)", "rev-vdW-DF2": [6.95, 6.95, -54.8, -42.1, -33.2], "r²SCAN+rVV10": [7.53, 7.53, -61.0, -47.2, -37.5], "optB88-vdW": [6.86, 6.86, -53.8, -41.3, -32.5], "RPBE": [4.98, 4.98, -33.8, -24.8, -18.4], "log10_prefactor": 19.0}], "H2O*": [{"step": "H2O* + O* → 2 OH*", "values": "as above"}, {"step": "H2O* → OH* + H*", "rev-vdW-DF2": [-1.06, 0.47, 9.2, 9.8, 10.2], "r²SCAN+rVV10": [-1.2, 0.54, 8.5, 9.2, 9.7], "optB88-vdW": [-1.12, 0.47, 9.2, 9.8, 10.2], "RPBE": [-0.94, 0.56, 8.2, 8.9, 9.5], "bonds_at_the_saddle": "O–H 1.32 Å", "log10_prefactor": 13.9}, {"step": "H2O* → H2O(g)", "rev-vdW-DF2": [0.77, 0.77, 7.4, 8.6, 9.5], "r²SCAN+rVV10": [0.89, 0.89, 6.1, 7.6, 8.6], "optB88-vdW": [0.77, 0.77, 7.4, 8.7, 9.5], "RPBE": [0.41, 0.41, 11.2, 11.8, 12.2], "log10_prefactor": 15.4}]}, "the_precursor_alone": {"about": "One dose and purge of the precursor on the clean face at 400 °C, in rev-vdW-DF2's simulation.", "gases_given_off_less_taken_up_per_nm2": {"MoCl5(g)": -240, "MoCl4(g)": 240, "Cl2(g)": 120, "Cl(g)": 0.0062}, "left_on_each_nm2": {"Cl*": 2.2, "MoCl3*": 2.2, "Mo*": 0.97}, "doubt": "For its gases to leave at 400 °C, the model's crowding has to weaken their binding: MoCl4's by at least 3.0 eV and Cl2's by at least 3.8 eV. On a real face they may stay, or react in another way.", "one_of_its_routes": "MoCl5(g) → MoCl4(g) + 1/2 Cl2(g)", "steps": [{"step": "MoCl5(g) → MoCl5*", "values": "as above"}, {"step": "MoCl5* → MoCl4* + Cl*", "values": "as above"}, {"step": "MoCl4* → MoCl4(g)", "rev-vdW-DF2": [5.66, 5.66, -41.3, -31.0, -23.8], "r²SCAN+rVV10": [5.83, 5.83, -43.1, -32.5, -25.1], "optB88-vdW": [5.66, 5.66, -41.3, -31.0, -23.8], "RPBE": [3.8, 3.8, -21.5, -14.7, -9.9], "log10_prefactor": 18.7}, {"step": "2 Cl* → Cl2(g)", "times": "1/2", "note": "No minimum was found for Cl2*, whose pieces stand for it.", "rev-vdW-DF2": [5.98, 5.98, -48.2, -37.3, -29.6], "r²SCAN+rVV10": [6.59, 6.59, -54.7, -42.6, -34.2], "optB88-vdW": [6.04, 6.04, -48.9, -37.8, -30.1], "RPBE": [5.21, 5.21, -40.1, -30.6, -23.9], "log10_prefactor": 15.3}]}, "by_thermodynamics": {"about": "Each reactant's most favourable overall reaction by itself or with the film, whatever its rate, among the calculated solids and this network's gases, by rev-vdW-DF2's free energy at 300 °C.", "MoCl5": {"reaction": "3/2 Mo(s) + MoCl5(g) → 5/2 MoCl2(s)", "electronic energy, and free energy at 200, 300 and 400 °C with each gas at 1 bar, in eV": {"rev-vdW-DF2": [-3.11, -1.89, -1.65, -1.41], "r²SCAN+rVV10": [-3.41, -2.19, -1.95, -1.71], "optB88-vdW": [-3.35, -2.12, -1.88, -1.64], "RPBE": [-1.74, -0.52, -0.28, -0.04]}, "agreement": "The functionals agree on the sign at 300 °C, where they differ by up to 1.67 eV, or 116% of its mean size."}, "H2O": {"reaction": "1/2 Mo(s) + H2O(g) → 1/2 MoO2(s) + H2(g)", "electronic energy, and free energy at 200, 300 and 400 °C with each gas at 1 bar, in eV": {"rev-vdW-DF2": [-0.71, -0.67, -0.63, -0.59], "r²SCAN+rVV10": [-0.76, -0.72, -0.67, -0.63], "optB88-vdW": [-0.9, -0.86, -0.81, -0.77], "RPBE": [-0.23, -0.19, -0.15, -0.11]}, "agreement": "The functionals agree on the sign at 300 °C, where they differ by up to 0.66 eV, or 117% of its mean size."}}, "decomposition_in_the_gas": {"method": "Single points in Gaussian bases in our DFT code, on PBE0-D3(BJ) structures, for the single steps that a search with the learned potential OrbMol-v2 found likeliest. Saddles have transition-state theory's rates, and bonds that break without one a ceiling, from rejoining at every collision. The rates are for 10 Pa of the vapour in 100 Pa of N2, and are forward ones alone, so less is lost where the products rejoin. Surfaces, chains and routes of several steps aren't counted, and can be far faster. Against 5 measured rates of silanes' and aluminium alkyls' eliminations at high pressure, the rates were off by a mean factor of 18.1 in ωB97M-V, 19.8 in PBE0-D3(BJ) and 86.0 in r²SCAN-D4. As free-energy barriers, in ωB97M-V, 8 differences between them of over 0.2 eV (0.68 on average) were 29% off, and 100% had the right sign. So ωB97M-V missed our pass mark (tenfold, with differences under 50% off and 85% right in sign). No transition metal's rate was checked, nor the slowing at low pressure. These rates aren't in the simulation.", "MoCl5": {"fastest_at_400_°C": "MoCl5 → MoCl4 + Cl", "log10 of a ceiling on the calculated channels' forward rate per second at 200, 300 and 400 °C": {"ωB97M-V": [-2.2, 0.4, 2.0], "PBE0-D3(BJ)": [-3.7, -0.8, 1.1], "r²SCAN-D4": [-5.9, -2.4, -0.1], "ωB97M(2)": [-4.0, -1.0, 0.9], "CCSD(T)": [-3.0, -0.3, 1.5]}}, "H2O": {"fastest_at_400_°C": "H2O → OH + H", "log10 of a ceiling on the calculated channels' forward rate per second at 200, 300 and 400 °C": {"ωB97M-V": [-45.4, -36.0, -29.4], "PBE0-D3(BJ)": [-44.1, -35.0, -28.5], "r²SCAN-D4": [-44.1, -34.9, -28.5], "ωB97M(2)": [-45.7, -36.3, -29.6], "CCSD(T)": [-45.7, -36.3, -29.6]}}}}, "simulated_growth": {"about": "Simulated every 25 °C. Growth is the metal's atoms a nm² in the last cycle, and counts from 0.15. It's unlimited, as in chemical vapour deposition, if it's over 30 or if a dose of the precursor by itself still deposits over a quarter as much after 200 to 1,900 s of it, on the shared steps, which lack any traps or routes that this cycle's add. That deposit may then still be changing, by tenfold or more. What one reactant deposits otherwise is named at about that share, and etching is a net loss of the metal. Such rates assume an endless supply of gas. Self-limited growth needn't be saturated, since the cycle may clear the residues that stop a reactant by itself. A window is where growth is self-limited, the metal's share of the deposit is within 9 at.% of the film's, the precursor doesn't go on depositing with its residues, and no foreign solid is named. One is named only if it's favoured at the end of every dose (in unlimited growth, of the precursor's), among the elements and the incomplete set of compounds, nearly all binary, that were calculated. The face also has to hold over one atom a nm² of each of its foreign elements, even if only in whole ligands, so a solid may be favoured within a window too. Of several, the one that gains most for each of its atoms is named, though another may be more stable. All four functionals put every checked deposition from a halide, a carbonyl or RuO4 too far uphill, by about half of its enthalpy's mean size, so a lack of growth, or etching, may be false even where they agree.", "doubt": "MoO2 leaves as fast as its vapour pressure in the model allows at 600 to 650 °C in RPBE. That rate is an upper bound, and the pressure can be several powers of ten off, so any etching, onset or end of growth there is unsure. Up to 400 °C the film is etched as MoCl4 in only some functionals (200 to 400 °C in RPBE), so that may be their error. Near or below the simulated amounts of Cl* and O*, DFT's layers rebuild the face or react, so their saturation is unsure, and a real face may go on reacting.", "rev-vdW-DF2": {"outcomes": {"50 to 150 °C": "no growth of Mo, with solid MoCl2 favoured", "175 to 650 °C": "no growth of Mo, with solid MoO2 favoured"}, "°C": [100, 150, 200, 250, 300, 350, 400], "Mo in a cycle": [0, 0, 0, 0, 0, 0, 0], "Mo from the precursor alone": [0, 0, 0, 0, 0, -0.038, -2.7], "at_400_°C_where_the_cycles_give_no_growth": {"left_on_each_nm2": {"O*": 24, "Mo*": 0.97}}}, "r²SCAN+rVV10": {"outcomes": {"50 to 175 °C": "no growth of Mo, with solid MoCl2 favoured", "200 to 650 °C": "no growth of Mo, with solid MoO2 favoured"}, "°C": [100, 150, 200, 250, 300, 350, 400], "Mo in a cycle": [0, 0, 0, 0, 0, 0, 0], "Mo from the precursor alone": [0, 0, 0, 0, 0, 0, -0.015], "at_400_°C_where_the_cycles_give_no_growth": {"left_on_each_nm2": {"O*": 24, "Mo*": 0.56}}}, "optB88-vdW": {"outcomes": {"50 to 150 °C": "no growth of Mo, with solid MoCl2 favoured", "175 to 650 °C": "no growth of Mo, with solid MoO2 favoured"}, "°C": [100, 150, 200, 250, 300, 350, 400], "Mo in a cycle": [0, 0, 0, 0, 0, 0, 0], "Mo from the precursor alone": [0, 0, 0, 0, 0, -0.031, -2.1], "at_400_°C_where_the_cycles_give_no_growth": {"left_on_each_nm2": {"O*": 24, "Mo*": 1.2}}}, "RPBE": {"outcomes": {"50 to 175 °C": "no growth of Mo, with solid MoCl2 favoured", "200 to 525 °C": "etching", "550 to 575 °C": "no growth of Mo, with solid Mo4O11 favoured", "600 to 650 °C": "etching, with solid Mo4O11 favoured"}, "°C": [100, 150, 200, 250, 300, 350, 400], "Mo in a cycle": [0, 0, -3.0, -3.2, -4.7, -16, -140], "Mo from the precursor alone": [0, 0, -0.4, -2.0, -2.5, -12, -140], "at_175_°C_where_the_cycles_give_no_growth": {"left_on_each_nm2": {"Cl*": 7.6, "Mo*": 0.44}}}, "rev-vdW-DF2, if every adsorbate crowds every other": {"50 to 325 °C": "no growth of Mo, with solid MoCl2 favoured", "350 to 500 °C": "etching, with solid MoO2 favoured", "525 to 650 °C": "etching"}, "rev-vdW-DF2, if a metal atom can join or leave the film with one halogen, as at a kink": {"50 to 150 °C": "no growth of Mo, with solid MoCl2 favoured", "175 to 650 °C": "no growth of Mo, with solid MoO2 favoured"}}, "one_simulated_cycle": {"about": "Cycle 100 of rev-vdW-DF2's simulation at 400 °C, on each nm². Only the largest amounts are given.", "doses": [{"dose": "MoCl5", "gases_given_off_less_taken_up": {}, "left_after_its_purge": {"O*": 24, "Mo*": 0.97}}, {"dose": "H2O", "gases_given_off_less_taken_up": {}, "left_after_its_purge": {"O*": 24, "Mo*": 0.97}}]}, "simulated_window_up_to_400_°C": {"rev-vdW-DF2": "none", "r²SCAN+rVV10": "none", "optB88-vdW": "none", "RPBE": "none", "agreement": "No functional has one.", "rev-vdW-DF2, if every adsorbate crowds every other": "none", "rev-vdW-DF2, if a metal atom can join or leave the film with one halogen, as at a kink": "none"}}